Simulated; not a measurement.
{"formula": "FrMo2O6", "space_group": "Fd-3m", "property": "band gap", "method": {"name": "HSE06, without phonons or spin–orbit coupling", "program": "dft", "known_error": "In our tests HSE06 and r²SCAN disagreed on which magnets are half-metals, as on Co₂MnSi and Co₂FeSi, and we have no test of one spin's gap against measurement."}, "notes": ["HSE06 exaggerates a metal's splitting of the spins, and can make a half-metal of one that really has no such gap, or no moments.", "The calculation keeps the crystal's symmetry, so it could miss a gap that needs orbitals or charges to order, or atoms to pair.", "Spin–orbit coupling, which is left out, can open a gap in a partly filled 4d or 5d shell.", "An atomic sphere holds only a third to three quarters of a 4d or 5d ion's spin.", "The remaining notes are on the crystal's structure and ground state.", "Nearly all the compounds of Fr from which the hull is built are copies of like elements' compounds, so a missing competing phase is likelier than usual.", "r²SCAN+U can choose the wrong magnetic order, or give one to a crystal that really has none.", "A U can give moments to a compound with one d electron that really has none, as it does the metal SrVO₃, and VO₂, whose ions really pair."], "caution": "The crystal's structure or ground state is in some doubt; see the notes after the results.", "values": {"band_gap_eV": 0.0, "gap_of_one_spin_eV": 3.37, "sizes_of_the_largest_moments_within_atomic_spheres_μB": {"Mo": 0.28}}, "structure": {"origin_choice": 2, "cell": {"a": 10.337}, "sites": [["Fr", "8a", 0.125, 0.125, 0.125], ["Mo", "16d", 0.5, 0.5, 0.5], ["O", "48f", 0.4411, 0.125, 0.125]], "relaxed_in": "r²SCAN+U (U = 2.7 eV on Mo)", "starting_structure": "a guess, made by putting other elements into another crystal's structure, with its cell estimated from like compounds, by learned potentials and a fit to DFT's volumes"}, "ground_state": {"method": "r²SCAN+U", "program": "dft", "energy_above_hull_meV_per_atom": 46, "band_gap_eV": 0.0, "band_gap_with_spin_orbit_eV": 0.0, "magnetic_order": "ferromagnetic"}, "notes_on_the_results": {"notes": ["The valence and conduction bands overlap, by at least 0.07 eV.", "It is a half-metal in HSE06: the minority spin has a gap of 3.37 eV, with the Fermi level about 3.1 eV above the gap's lower edge.", "In r²SCAN+U it is a half-metal too.", "The remaining notes are on the crystal's structure and ground state.", "In its magnetic order, a distortion strains the crystal by up to 0.5%, which is averaged out in the structure that is given.", "The crystal comes out as a metal with its U, which suits insulators: a U favours moments, and an order of charges or orbitals that would open a gap can be missed."]}, "run_times": {"this_property": ["HSE06 single point with band energies, 2 runs (18 atoms, 3×3×3 k-mesh, bands at 13 k-points, spin-polarised): 41 to 68 s each on 32 vCPUs (Intel Xeon).", "PBEsol+U single point, 3 runs (18 atoms, 2×2×2 k-mesh, spin-polarised): 19 to 53 s each on 4 vCPUs (Intel Xeon), summing to 99 s.", "PBEsol+U search for the lowest filling of the orbitals (18 atoms, 2×2×2 k-mesh, spin-polarised, light settings): 18 min on 4 vCPUs (Intel Xeon).", "Together these used 2.3 vCPU-hours."]}}